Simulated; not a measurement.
{"formula": "CoPtGa2", "space_group": "P4/mmm", "property": "relaxed structure and formation energy", "method": {"name": "r²SCAN", "program": "our DFT code", "known_error": "On magnetic metals in our tests, it missed measured formation enthalpies by 0.08 eV per atom and volumes by 2% on average. Its competing phases and elements may have used any of our builds. Put on one zero, their energies agreed within 0.13 meV per atom in nine of ten, but about one magnetic run in fifty ended in another state."}, "notes": ["A learned potential took the relaxation's first steps, and DFT finished it. No distortion of lower symmetry was looked for, except any that an order of spins or orbitals brings, so the crystal may be unstable against one.", "The values with spin–orbit coupling rest on a further run, with no atom moved and the spins started along c. All the others leave it out. In our tests on six compounds, our DFT code and VASP differed by 0.01 eV per atom on average in the coupling's effect on the formation energy.", "The hull is built from a list of measured and predicted phases of these elements, in the same method. Most of those were relaxed by a learned potential and then loosely by DFT, which in a few left the potential's cell as it was.", "In our tests the cohesive energies of 22 transition metals missed by 0.4 eV per atom on average, and a compound carries its elements' errors in proportion.", "The states at the Fermi level are averaged over about 0.1 eV.", "The formation energy is relative to ferromagnetic fcc Co (lower in r²SCAN than its usual form), fcc Pt and α-Ga.", "Our list of phases has no other structure of this formula, so none was compared.", "r²SCAN puts the magnetic metals Cr, Fe and Co too low in energy beside many of their compounds, so one that has been made can seem unstable, most of all where that element is among its competing phases. In our tests, the formation energies of CoSb, Co₂P, Zr₂Co, HfCo₂, FeGe, FeSi and Cr₃Si lay about 0.1 to 0.2 eV per atom above measured ones, but those of Pt's alloys with Cr or Fe (CrPt₃, FePt, FePt₃ and Fe₃Pt) lay about as far below.", "r²SCAN can give a metal moments that are too large, or that the real one lacks, and can choose the wrong order."], "values": {"formation_energy_eV_per_atom": -0.353, "energy_above_hull_meV_per_atom": 119, "cohesive_energy_eV_per_atom": 4.37, "band_gap_eV": 0.0, "states_at_fermi_level_per_eV_per_atom": 0.33, "unenhanced_sommerfeld_coefficient_mJ_per_K2_per_mol_of_atoms": 0.78, "density_g_per_cm3": 12.3, "volume_Å3_per_atom": 13.28, "magnetic_order": "ferromagnetic", "kind_of_order_is_decided_in_this_method": true, "net_moment_μB_per_formula_unit": 1.02, "formation_energy_with_spin_orbit_eV_per_atom": -0.335, "band_gap_with_spin_orbit_eV": 0.0, "states_at_fermi_level_with_spin_orbit_per_eV_per_atom": 0.33, "dimensions_of_bonding": 3, "is_polar": false, "nearest_neighbours_Å": {"Co–Ga": 2.5, "Pt–Ga": 2.67}, "neighbours": {"Co": "8 Ga at 2.50 Å and 2 Pt at 2.96 Å", "Pt": "8 Ga at 2.67 Å, 2 Co at 2.96 Å and 4 Pt at 3.00 Å", "Ga": "4 Co at 2.50 Å, 5 Ga (1 at 2.67 and 4 at 3.00 Å) and 4 Pt at 2.67 Å"}, "shortest_distances_of_other_pairs_Å": {"Co–Co": 3.0}, "lowest_mixture_of_other_formulas": [{"formula": "PtGa2", "space_group": "Fm-3m", "share_of_atoms": 0.75, "formation_energy_eV_per_atom": -0.63, "structure_is_from": "the Materials Project"}, {"formula": "Co", "share_of_atoms": 0.25}], "energy_above_that_mixture_meV_per_atom": 119}, "structure": {"cell": {"a": 2.997, "c": 5.911}, "sites": [["Co", "1a", 0, 0, 0], ["Pt", "1b", 0, 0, 0.5], ["Ga", "2h", 0.5, 0.5, 0.2255]], "relaxed_in": "r²SCAN", "before_relaxation": {"source": "a calculated one from the Alexandria database", "space_group": "P4/mmm", "cell": {"a": 3.032, "c": 5.966}, "sites": [["Co", "1a", 0, 0, 0], ["Pt", "1b", 0, 0, 0.5], ["Ga", "2h", 0.5, 0.5, 0.2265]]}}, "run_times": {"relaxation_and_ground_state": ["The learned potential PET-OMat, first guess at the structure, which DFT may not use (4 atoms): 10 s on 4 vCPUs (AMD EPYC).", "Our DFT code, r²SCAN single point, 13 runs: from 5 s (4 atoms, 810 k-points, light settings) to 68 s (16 atoms, 200 k-points, spin-polarised, light settings) on 4 vCPUs, summing to 3.6 min.", "Our DFT code, r²SCAN single point, 2 runs (16 atoms, spin-polarised): 13 s (256 k-points, light settings) and 42 s (968 k-points) on 16 vCPUs (AMD EPYC).", "Our DFT code, r²SCAN relaxation (4 atoms, 648 k-points, spin-polarised, 6 steps): 15 s on 4 vCPUs (AMD EPYC).", "Our DFT code, r²SCAN relaxation, 3 runs (spin-polarised): from 10 s (8 atoms, 400 k-points, 3 steps) to 15 s (8 atoms, 864 k-points, 5 steps) on 16 vCPUs (AMD EPYC), summing to 40 s.", "Our DFT code, r²SCAN single point with band energies (4 atoms, 3,872 k-points, bands at 364 k-points, spin-polarised): 10 s on 16 vCPUs (AMD EPYC).", "Our DFT code, r²SCAN single point with density of states (4 atoms, 2,744 k-points, spin-polarised): 22 s on 4 vCPUs (AMD EPYC).", "Our DFT code, r²SCAN+SOC single point with density of states (4 atoms, 2,744 k-points): 23 s on 16 vCPUs (AMD EPYC).", "Together these used 52 vCPU-minutes."]}}